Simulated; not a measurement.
{"formula": "Ba3Y2WO9", "space_group": "Immm", "property": "orbital make-up of the electronic states", "method": {"name": "r²SCAN, with Löwdin's projections of the states", "program": "our DFT code", "known_error": "In our tests on 61 crystals, our DFT code and VASP agreed within 0.05 eV on a centre and 1 point on a share nine times in ten, but another choice of orbitals often changes a share by 10 to 60% of itself, and typically moves a centre by 0.1 eV, or by 0.3 for an early metal's d and 0.7 for a metal's p."}, "notes": ["Our DFT code projects the states on free atoms' orbitals, made orthogonal by Löwdin's method, and our own script averages over energy, so counts and shares are approximate.", "A shell's centre is the mean energy of the middle 80% of its filled states, over all its element's atoms, and its marks are the means around their 10% and 90% points. Its count includes its share of the bonds, so a formally empty shell has one too.", "What a shell has below the lowest energy that is counted, as in the 2s bands of N, O and F, is left out, so its count can be short.", "Energies are from the valence-band top, and states are counted down to −12 eV, or −17 for Ba 5p. A shell may have gaps between its marks, so its centre is a mean and needn't be a level. Weight in a distant band can pull a mark far out, and the centre too.", "The shares of the highest filled and the lowest empty state are means over any states that are degenerate with them. Those within 0.3 eV can differ, since a flatter band nearby can outweigh that state.", "The rest of the states lies in shells that aren't named, such as most elements' outer s, or in no orbital, as between the atoms. Most metals' empty p shells aren't projected on, so their neighbours' counts and shares take in part of that weight.", "The empty d shell of Ba is projected on for the shares, and not for the counts.", "The d shells of Ba and Y are wide enough to take in part of the neighbours' states, so their weight in the filled states can be too high.", "These states are calculated without spin–orbit coupling, which would split Ba 5p and W 5d.", "The remaining notes are on the crystal's structure and ground state.", "The gap in r²SCAN is typically 20 to 30% too narrow, by our tests."], "structure": {"cell": {"a": 6.032, "b": 8.546, "c": 18.089}, "sites": [["Ba", "4g", 0, 0.2364, 0], ["Ba", "8l", 0, 0.2596, 0.3387], ["Y", "2b", 0, 0.5, 0.5], ["Y", "2c", 0.5, 0.5, 0], ["Y", "4i", 0, 0, 0.172], ["W", "4j", 0.5, 0, 0.3348], ["O", "4h", 0, 0.2464, 0.5], ["O", "8l", 0, 0.2731, 0.1695], ["O", "8m", 0.2497, 0, 0.0897], ["O", "8m", 0.2705, 0, 0.2608], ["O", "8m", 0.2749, 0, 0.4106]], "relaxed_in": "r²SCAN", "starting_structure": "a calculated one from the Materials Project"}, "values": {"filled_shells": {"Ba 5p": {"electrons_per_atom": 5.9, "centre_eV": -11.58, "lower_mark_eV": -11.8, "upper_mark_eV": -11.2}, "Y 4d": {"electrons_per_atom": 1.3, "centre_eV": -2.63, "lower_mark_eV": -6.6, "upper_mark_eV": -1.4}, "W 5d": {"electrons_per_atom": 3.1, "centre_eV": -4.8, "lower_mark_eV": -5.4, "upper_mark_eV": -4.4}, "O 2p": {"electrons_per_atom": 5.1, "centre_eV": -2.28, "lower_mark_eV": -4.8, "upper_mark_eV": -0.9}}, "shares_within_0.3_eV_of_the_valence_band_top_percent": {"O 2p": 91, "Y 4d": 1, "the rest": 7}, "shares_within_0.3_eV_of_the_conduction_band_bottom_percent": {"W 5d": 57, "O 2p": 19, "Y 4d": 13, "Ba 5d": 8, "the rest": 3}, "shares_of_the_highest_filled_state_percent": {"O 2p": 93, "the rest": 6}, "shares_of_the_lowest_empty_state_percent": {"W 5d": 58, "Y 4d": 16, "O 2p": 14, "Ba 5d": 8, "the rest": 4}}, "ground_state": {"method": "r²SCAN", "program": "our DFT code", "energy_above_hull_meV_per_atom": 13, "magnetic_order": "none"}, "notes_on_the_results": {"notes": ["The highest energy at which Ba 5p holds most of the states is −11.36 eV, and the next band begins 5.85 eV above that.", "The remaining notes are on the crystal's structure and ground state.", "The crystal lies 13 meV per atom above another structure of this formula, one built by analogy with a form of Ba₃Lu₂MoO₉, in space group P-3m1."]}, "run_times": {"this_property": ["Our DFT code, r²SCAN single point with density of states, 2 runs (30 atoms, 5×5×5 k-mesh, 10×10×10 k-mesh for the density of states): 96 to 97 s each on 16 vCPUs (AMD EPYC).", "Of these, the runs added for the analysis of the shells (methods run: r²SCAN) used 26 vCPU-minutes.", "Of these, the runs added for the analysis of the band edges (methods run: r²SCAN) used 26 vCPU-minutes.", "A calculation may also rest on runs that weren't added for it."]}}